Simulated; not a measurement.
{"formula": "GaP", "space_group": "F-43m", "property": "a dopant's or impurity's charge states, levels and formation energy", "of": {"defect": "interstitial Ru"}, "series": ["Guests between the atoms in GaP (F-43m)", "Ru between the atoms in different crystals"], "results": {"r²SCAN": {"method": {"name": "r²SCAN supercell at one k-point, searched from several starting structures in PBEsol, corrected for its size, and set against HSE06's band edges, with the energies of the states that are stable or nearly so from a larger supercell of 128 atoms", "program": "VASP 6.6.1 for the supercells and the alignment of the band edges, and our DFT code for the host's permittivities, gap in HSE06 and competing phases, with our own scripts for the search, the relaxations and the size correction", "known_error": "As it's run here, against 10 measured levels of interstitials (all in Si or Ge), this method was 0.08 eV off on average, or 7% of the gap (18% at worst), where guessing mid-gap is 27% off. Any that it didn't find in the gap (2) count as at its edge. That passed our mark. As it's run here, against 33 measured levels of 4d and 5d metals on a site (21 in Si or Ge), this method was 0.18 eV off on average, or 14% of the gap (35% at worst), and mostly too high, where guessing mid-gap is 26% off. Any that it didn't find in the gap (5) count as at its edge. That passed our mark. The tests of the method as it's run here weren't blind: the calculation, and our rules for which values count, were refined after results on those cases had been seen, though nothing was fitted to them. Formation energies were checked only for 8 interstitial 3d metals in Si, and were 0.43 eV (16%) from measured ones on average, and mostly too low.", "formation_energies": "They are VASP's, all lowered by 0.08 eV, which is our DFT code's difference from it on single points at a charge of 0, each with its own elements. That is because VASP's PAW files here are lighter."}, "values": {"host_band_gap_in_HSE06_eV": 2.26, "stable_charges": [2, 1, 0, -2], "further_charges_may_be_stable": true, "transition_levels": [{"charges": "+2/+1", "above_valence_band_eV": 0.53, "below_conduction_band_eV": 1.73}, {"charges": "+1/0", "above_valence_band_eV": 0.93, "below_conduction_band_eV": 1.33}, {"charges": "0/-2", "above_valence_band_eV": 1.83, "below_conduction_band_eV": 0.43}], "formation_energy_with_fermi_level_at_valence_band_top_eV": {"+2": 2.24, "+1": 2.77, "0": 3.71, "-1": 5.56, "-2": 7.36}, "formation_energy_with_fermi_level_in_mid_gap_eV": 3.71, "growth_for_these_energies": {"favours_the_defect": "most", "chemical_potentials_from_elements_at_0_K_eV": {"Ru": -0.64}, "in_equilibrium_with": ["solid RuGa₂ from the Materials Project", "solid RuP₂ from the Materials Project"]}, "unpaired_electrons": {"+2": 0, "+1": 1, "0": 2, "-2": 0}, "capture_of_a_carrier": {"charge_before": 1, "captures": "electron", "zero_phonon_line_eV": 1.33, "relaxation_energy_eV": 0.2, "mean_phonon_energy_meV": 28, "huang_rhys_factor": 7.2, "classical_barrier_to_nonradiative_capture_eV": 1.61, "emission_peak_if_radiative_eV": 1.13, "emission_width_at_300_K_eV": 0.25}}, "bader_charges": {"method": "Bader's partition of r²SCAN's density in our DFT code, on VASP's structures and spins, in units of e. They are usually much smaller than formal charges.", "by_the_cell's_charge": {"+2": {"guest": 0.18, "nearest_neighbours": [{"element": "Ga", "count": 4, "mean_charge": 0.94, "in_the_perfect_crystal": 0.92}, {"element": "P", "count": 6, "mean_charge": -0.88, "in_the_perfect_crystal": -0.92}]}, "+1": {"guest": 0.09, "nearest_neighbours": [{"element": "Ga", "count": 4, "mean_charge": 0.92, "in_the_perfect_crystal": 0.92}, {"element": "P", "count": 6, "mean_charge": -0.9, "in_the_perfect_crystal": -0.92}]}, "0": {"guest": 0.0, "nearest_neighbours": [{"element": "Ga", "count": 4, "mean_charge": 0.9, "in_the_perfect_crystal": 0.92}, {"element": "P", "count": 6, "mean_charge": -0.93, "in_the_perfect_crystal": -0.92}]}, "−2": {"guest": -0.42, "nearest_neighbours": [{"element": "Ga", "count": 5, "mean_charge": 0.87, "in_the_perfect_crystal": 0.92}, {"element": "P", "count": 4, "mean_charge": -0.96, "in_the_perfect_crystal": -0.92}]}}}, "second_code": {"method": "Our DFT code repeated the stable states in r²SCAN as single points on VASP's structures and spins, with its own PAW files and its own energies of the elements. It then searched each for a lower electronic state, with the spin free and the atoms held. The structures, the band edges, any change in a larger supercell and any hydrogen-like estimate are taken from the first calculation, so those aren't checked.", "levels_above_valence_band": {"(+2/+1)": {"VASP_eV": 0.53, "dft_eV": 0.51, "difference_as_percent_of_the_gap": -1.0}, "(+1/0)": {"VASP_eV": 0.93, "dft_eV": 0.91, "difference_as_percent_of_the_gap": -0.8}, "(0/−2)": {"VASP_eV": 1.83, "dft_eV": 1.83, "difference_as_percent_of_the_gap": -0.1}}, "formation_energy_from_the_elements_in_mid_gap": {"VASP_eV": 3.15, "dft_eV": 3.06, "difference_as_percent": -2.6}, "search_by_charge": {"+2": "It found no state more than 0.05 eV lower.", "+1": "It found no state more than 0.05 eV lower.", "0": "It found no state more than 0.05 eV lower.", "−2": "It found no state more than 0.05 eV lower."}}, "g0w0": {"method": "Our DFT code ran G₀W₀ from r²SCAN, without spin–orbit coupling, on the host's own cell, with a k-mesh of 4×4×4, and on the defect's closed shells, with the supercell's 54 sites and one k-point. A closed shell's quasiparticle gives the level with the atoms held, and our own code corrects that for the cell's size, taking its charge as a point. VASP's energy of the relaxation that follows is added where an electron leaves, and subtracted where one arrives. A level that takes several electrons at once is the mean of its steps. These levels weren't converged in the cell's size or checked against measurements, and a d or f level can depend strongly on the functional from which G₀W₀ starts.", "host's_gap_eV": 2.4, "levels": {"(+2/+1)": {"r²SCAN's_level_as_percent_of_HSE06's_gap": 24, "G₀W₀'s_level_above_its_valence_band_eV": 0.66, "as_percent_of_its_gap": 27, "steps": [{"from_charge": 2, "to_charge": 1, "G₀W₀'s_level_with_the_atoms_held_eV": 0.75, "r²SCAN's_relaxation_energy_eV": 0.18, "change_in_a_larger_supercell_eV": 0.09}]}}}}, "HSE06": {"method": {"name": "HSE06 supercell at one k-point, with the atoms relaxed from where r²SCAN left them after a search in PBEsol, and corrected for its size, with r²SCAN's changes of energy in a larger supercell of 128 atoms", "program": "Our DFT code, after the semilocal runs in VASP 6.6.1, with our own scripts for the search, the relaxations and the size correction", "known_error": "As it's run here, against 9 measured levels of interstitials (all in Si or Ge), this method was 0.13 eV off on average, or 12% of the gap (28% at worst), where guessing mid-gap is 26% off. Any that it didn't find in the gap (2) count as at its edge. That missed our pass mark, since it lacked over a fifth of the levels. It gave no value for 1 more. As it's run here, against 33 measured levels of 4d and 5d metals on a site (21 in Si or Ge), this method was 0.12 eV off on average, or 10% of the gap (32% at worst), and mostly too high, where guessing mid-gap is 26% off. Any that it didn't find in the gap (6) count as at its edge. That passed our mark. The tests of the method as it's run here weren't blind: the calculation, and our rules for which values count, were refined after results on those cases had been seen, though nothing was fitted to them."}, "values": {"host_band_gap_eV": 2.26, "stable_charges": [2, 1, 0, -2], "further_charges_may_be_stable": true, "transition_levels": [{"charges": "+2/+1", "above_valence_band_eV": 0.47, "below_conduction_band_eV": 1.79}, {"charges": "+1/0", "above_valence_band_eV": 0.95, "below_conduction_band_eV": 1.31}, {"charges": "0/-2", "above_valence_band_eV": 1.95, "below_conduction_band_eV": 0.31}], "capture_of_a_carrier": {"charge_before": 1, "captures": "electron", "zero_phonon_line_eV": 1.31, "relaxation_energy_eV": 0.21, "mean_phonon_energy_meV": 28, "huang_rhys_factor": 7.4, "classical_barrier_to_nonradiative_capture_eV": 1.48, "emission_peak_if_radiative_eV": 1.1, "emission_width_at_300_K_eV": 0.25}}}, "DD-RSH-CAM": {"method": {"name": "DD-RSH-CAM supercell at one k-point, with the atoms relaxed from where r²SCAN left them after a search in PBEsol, and corrected for its size, with r²SCAN's changes of energy in a larger supercell of 128 atoms", "program": "Our DFT code, after the semilocal runs in VASP 6.6.1, with our own scripts for the search, the relaxations and the size correction", "known_error": "As it's run here, against 9 measured levels of interstitials (all in Si or Ge), this method was 0.23 eV off on average, or 20% of the gap (54% at worst), and mostly too high, where guessing mid-gap is 26% off. Any that it didn't find in the gap (2) count as at its edge. That missed our pass mark, since it lacked over a fifth of the levels. It gave no value for 1 more. As it's run here, against 31 measured levels of 4d and 5d metals on a site (21 in Si or Ge), this method was 0.17 eV off on average, or 13% of the gap (32% at worst), and mostly too high, where guessing mid-gap is 25% off. Any that it didn't find in the gap (6) count as at its edge. That passed our mark. It gave no value for 2 more. The tests of the method as it's run here weren't blind: the calculation, and our rules for which values count, were refined after results on those cases had been seen, though nothing was fitted to them."}, "values": {"host_band_gap_eV": 2.31, "stable_charges": [2, 1, 0, -2], "transition_levels": [{"charges": "+2/+1", "above_valence_band_eV": 0.48, "below_conduction_band_eV": 1.83}, {"charges": "+1/0", "above_valence_band_eV": 0.93, "below_conduction_band_eV": 1.38}, {"charges": "0/-2", "above_valence_band_eV": 2.14, "below_conduction_band_eV": 0.17}], "capture_of_a_carrier": {"charge_before": 1, "captures": "electron", "zero_phonon_line_eV": 1.38, "relaxation_energy_eV": 0.22, "mean_phonon_energy_meV": 28, "huang_rhys_factor": 7.8, "classical_barrier_to_nonradiative_capture_eV": 1.5, "emission_peak_if_radiative_eV": 1.16, "emission_width_at_300_K_eV": 0.26}}}}, "agreement": "The functionals r²SCAN, HSE06 and DD-RSH-CAM agree that this defect can turn positive (a donor level) or negative (an acceptor level), and that it is stable at a charge of +2, +1, 0 and −2. A level counts here however deep it is, and needn't dope the crystal. Further charges may be stable in r²SCAN and HSE06. Of the levels that can be compared, (0/−2) differs most: r²SCAN, HSE06 and DD-RSH-CAM put it 81%, 86% and 93% of the way up their gaps, and differ by 12% of the gap. These results aren't independent: the hybrids start from r²SCAN's structures and spins, or from each other's, and try no other charge, and r²SCAN takes HSE06's band edges.", "formation_energy_from_the_elements_in_mid_gap": {"about": "The guest comes from its element at 0 K, and any atom that it replaces returns to its own, so no compound limits their chemical potentials. The Fermi level is in the middle of HSE06's gap, and each method has its own lowest charge there. The elements have r²SCAN's structures and magnetic orders in each method, but for weak moments and moves worth under 0.05 eV, and any change that r²SCAN found in a larger supercell is added in each. Unless it's noted otherwise, the r²SCAN and rev-vdW-DF2 values are VASP's, shifted by our DFT code's difference from it on single points in r²SCAN. The HSE06 value comes from the same code and supercells as its levels, with no dispersion forces. The rev-vdW-DF2 value comes from single points in VASP on r²SCAN's structures and spins, at each charge within 0.5 eV of the lowest in r²SCAN. HSE06's and rev-vdW-DF2's formation energies haven't been checked against measurements. HSE06's value rests on elemental Ru, and a hybrid is poorly suited to a metal with partly filled d bands.", "r²SCAN": {"program": "VASP, shifted towards our DFT code", "charge": 0, "energy_eV": 3.06}, "HSE06": {"program": "our DFT code", "charge": 0, "energy_eV": 2.68, "by_charge_with_fermi_level_at_valence_band_top_eV": {"+2": 1.26, "+1": 1.73, "0": 2.68, "−2": 6.59}}, "rev-vdW-DF2": {"program": "VASP, shifted towards our DFT code", "charge": 0, "energy_eV": 3.31}, "agreement": {"on_the_sign": "they agree", "spread_eV": 0.63, "spread_as_percent_of_the_mean_size": 21}}, "explaining_quantities": {"about": "These are for the first supercell, and the charges that came out stable, except those whose energy is only an estimate. Each functional relaxes from the last one's structure, and stops once it's predicted to gain under 8 meV more (16 in r²SCAN, after its first step), so distances may be a few hundredths of an Å off its own minimum, or still the last one's. One k-point can split bonds that should be equal, by as much as 6% for a soft centre in a narrow gap, and so a splitting of that size doesn't show a real distortion. A guest's move off its site may be false too. Orbitals are Kohn–Sham ones at the supercell's one k-point, which misses the band edges, and count from that functional's own valence-band top with no correction for the cell's charge, so they aren't transition levels. The nearest atoms needn't all be bonded.", "host_band_edges_on_r²SCAN's_structure_with_the_mean_potentials_aligned": {"r²SCAN": {"valence_band_top_eV": 0.0, "conduction_band_bottom_eV": 1.85}, "HSE06": {"valence_band_top_eV": -0.25, "conduction_band_bottom_eV": 2.01}}, "host_static_permittivity_in_r²SCAN_principal_values": [11.4, 11.4, 11.4], "r²SCAN": {"moments_and_shares": "within VASP's atomic spheres", "by_charge": {"+2": {"nearest_atoms_Å": {"Ga": [2.52, 2.53, 2.56, 2.56], "P": [2.67, 2.68, 2.68, 2.7, 2.7, 2.71]}, "largest_move_of_a_host_atom_Å": 0.18, "the_cell's_moment_μB": 0, "highest_filled_orbital": {"eV": -0.22, "percent_on_the_guest": 6}, "lowest_empty_orbital": {"eV": 0.77, "percent_on_the_guest": 59}}, "+1": {"nearest_atoms_Å": {"Ga": [2.49, 2.49, 2.53, 2.54], "P": [2.64, 2.64, 2.68, 2.68, 2.82, 2.85]}, "largest_move_of_a_host_atom_Å": 0.18, "the_cell's_moment_μB": 1, "moment_on_the_guest_μB": 0.75, "highest_filled_orbital": {"eV": 0.44, "percent_on_the_guest": 58}, "lowest_empty_orbital": {"eV": 0.99, "percent_on_the_guest": 56}}, "0": {"nearest_atoms_Å": {"Ga": [2.47, 2.48, 2.49, 2.5], "P": [2.72, 2.73, 2.74, 2.74, 2.74, 2.76]}, "largest_move_of_a_host_atom_Å": 0.13, "the_cell's_moment_μB": 2, "moment_on_the_guest_μB": 1.41, "highest_filled_orbital": {"eV": 0.77, "percent_on_the_guest": 58}, "lowest_empty_orbital": {"eV": 1.97, "percent_on_the_guest": 59}}, "-2": {"no_atom_moved_in_this_functional": true, "nearest_atoms_Å": {"P": [2.37, 2.39, 2.47, 2.62], "Ga": [2.51, 2.58, 2.6, 2.79, 2.79, 2.91]}, "largest_move_of_a_host_atom_Å": 0.13, "the_cell's_moment_μB": 0, "highest_filled_orbital": {"eV": 1.17, "percent_on_the_guest": 60}, "lowest_empty_orbital": {"eV": 2.35, "percent_on_the_guest": 7}}}}, "HSE06": {"moments_and_shares": "Hirshfeld's and Voronoi's, in our DFT code", "by_charge": {"+2": {"nearest_atoms_Å": {"Ga": [2.54, 2.54, 2.58, 2.58], "P": [2.66, 2.67, 2.67, 2.67, 2.67, 2.69]}, "largest_move_of_a_host_atom_Å": 0.2, "the_cell's_moment_μB": 0, "highest_filled_orbital": {"eV": -0.28, "percent_on_the_guest": 2}, "lowest_empty_orbital": {"eV": 1.35, "percent_on_the_guest": 41}}, "+1": {"nearest_atoms_Å": {"Ga": [2.5, 2.5, 2.54, 2.54], "P": [2.63, 2.63, 2.66, 2.66, 2.81, 2.84]}, "largest_move_of_a_host_atom_Å": 0.19, "the_cell's_moment_μB": 1, "moment_on_the_guest_μB": 0.72, "highest_filled_orbital": {"eV": 0.25, "percent_on_the_guest": 37}, "lowest_empty_orbital": {"eV": 1.62, "percent_on_the_guest": 40}}, "0": {"nearest_atoms_Å": {"Ga": [2.48, 2.48, 2.5, 2.5], "P": [2.71, 2.72, 2.73, 2.73, 2.74, 2.75]}, "largest_move_of_a_host_atom_Å": 0.13, "the_cell's_moment_μB": 2, "moment_on_the_guest_μB": 1.4, "highest_filled_orbital": {"eV": 0.63, "percent_on_the_guest": 38}, "lowest_empty_orbital": {"eV": 2.59, "percent_on_the_guest": 19}}, "-2": {"nearest_atoms_Å": {"P": [2.36, 2.38, 2.46, 2.63], "Ga": [2.52, 2.58, 2.59, 2.79, 2.8, 2.9]}, "largest_move_of_a_host_atom_Å": 0.12, "the_cell's_moment_μB": 0, "highest_filled_orbital": {"eV": 1.14, "percent_on_the_guest": 39}, "lowest_empty_orbital": {"eV": 2.78, "percent_on_the_guest": 2}}}}, "DD-RSH-CAM": {"moments_and_shares": "Hirshfeld's and Voronoi's, in our DFT code", "by_charge": {"+2": {"nearest_atoms_Å": {"Ga": [2.55, 2.55, 2.58, 2.58], "P": [2.65, 2.66, 2.66, 2.66, 2.67, 2.68]}, "largest_move_of_a_host_atom_Å": 0.21, "the_cell's_moment_μB": 0, "highest_filled_orbital": {"eV": -0.27, "percent_on_the_guest": 2}, "lowest_empty_orbital": {"eV": 1.59, "percent_on_the_guest": 40}}, "+1": {"nearest_atoms_Å": {"Ga": [2.51, 2.51, 2.55, 2.55], "P": [2.62, 2.63, 2.66, 2.66, 2.81, 2.84]}, "largest_move_of_a_host_atom_Å": 0.19, "the_cell's_moment_μB": 1, "moment_on_the_guest_μB": 0.78, "highest_filled_orbital": {"eV": 0.09, "percent_on_the_guest": 32}, "lowest_empty_orbital": {"eV": 1.81, "percent_on_the_guest": 38}}, "0": {"nearest_atoms_Å": {"Ga": [2.48, 2.48, 2.5, 2.5], "P": [2.71, 2.72, 2.73, 2.73, 2.73, 2.75]}, "largest_move_of_a_host_atom_Å": 0.13, "the_cell's_moment_μB": 2, "moment_on_the_guest_μB": 1.49, "highest_filled_orbital": {"eV": 0.44, "percent_on_the_guest": 31}, "lowest_empty_orbital": {"eV": 2.72, "percent_on_the_guest": 5}}, "-2": {"nearest_atoms_Å": {"P": [2.36, 2.37, 2.46, 2.62], "Ga": [2.51, 2.58, 2.6, 2.78, 2.79, 2.9]}, "largest_move_of_a_host_atom_Å": 0.11, "the_cell's_moment_μB": 0, "highest_filled_orbital": {"eV": 1.08, "percent_on_the_guest": 38}, "lowest_empty_orbital": {"eV": 2.85, "percent_on_the_guest": 2}}}}}, "structure": {"host": {"relaxed_in": "r²SCAN", "relaxed_by": "our DFT code", "cell": {"a": 5.452}, "sites": [["Ga", "4a", 0, 0, 0], ["P", "4c", 0.25, 0.25, 0.25]], "starting_structure": "a measured one from the Crystallography Open Database"}, "defect_in_r²SCAN": {"supercell_vectors_Å": [[-8.178, 0.0, 8.178], [0.0, 8.178, 8.178], [-8.178, 8.178, 0.0]], "the_16_nearest_atoms_from_the_guest_by_charge_Å": {"+2": [["Ga", 1.45, 1.46, 1.45], ["Ga", -1.47, 1.44, -1.47], ["Ga", 1.46, -1.49, -1.48], ["Ga", -1.48, -1.49, 1.46], ["P", -0.01, 2.67, -0.01], ["P", 2.68, -0.04, -0.02], ["P", -0.02, -0.04, 2.68], ["P", -2.7, -0.04, 0.01], ["P", 0.01, -0.04, -2.7], ["P", 0.0, -2.71, 0.0], ["Ga", -1.39, 4.07, 1.38], ["Ga", 1.38, 4.07, -1.39], ["Ga", 4.07, 1.36, -1.4], ["Ga", -1.4, 1.36, 4.08], ["Ga", 1.37, -1.4, 4.08], ["Ga", -4.09, 1.36, 1.39]], "+1": [["Ga", -1.39, 1.5, -1.42], ["Ga", 1.39, 1.51, 1.42], ["Ga", -1.41, -1.54, 1.43], ["Ga", 1.41, -1.54, -1.44], ["P", 2.64, -0.03, -0.03], ["P", -2.64, -0.03, 0.02], ["P", -0.02, -0.03, 2.68], ["P", 0.02, -0.03, -2.68], ["P", 0.0, 2.82, 0.0], ["P", 0.0, -2.85, 0.0], ["Ga", 4.03, -1.37, 1.36], ["Ga", -4.04, 1.35, 1.38], ["Ga", 4.03, 1.35, -1.39], ["Ga", -4.03, -1.38, -1.38], ["Ga", -1.39, 1.36, 4.06], ["Ga", 1.37, -1.38, 4.06]], "0": [["Ga", -1.42, 1.43, -1.44], ["Ga", 1.44, 1.43, 1.43], ["Ga", -1.43, -1.46, 1.44], ["Ga", 1.44, -1.45, -1.44], ["P", -2.72, -0.01, 0.0], ["P", 0.01, 2.73, 0.0], ["P", 0.0, -0.01, 2.74], ["P", 2.74, -0.01, -0.01], ["P", 0.01, -0.01, -2.74], ["P", 0.01, -2.76, 0.0], ["Ga", -1.36, 4.07, 1.37], ["Ga", -4.08, 1.35, 1.37], ["Ga", -4.07, -1.38, -1.36], ["Ga", 1.38, 4.07, -1.37], ["Ga", -1.36, 1.35, 4.08], ["Ga", 4.09, 1.35, -1.37]], "-2": [["P", 1.32, -1.21, 1.55], ["P", -1.56, -1.21, -1.35], ["P", 1.28, 1.66, -1.31], ["Ga", -0.09, -2.51, 0.08], ["Ga", 2.57, 0.16, 0.06], ["Ga", -0.07, 0.15, -2.6], ["P", -1.48, 1.59, 1.48], ["Ga", -2.78, 0.15, 0.1], ["Ga", -0.1, 0.15, 2.79], ["Ga", -0.1, 2.9, 0.1], ["P", 1.25, -3.91, -1.26], ["P", 3.97, -1.18, -1.27], ["P", 1.27, -1.18, -3.99], ["P", -1.45, -3.9, 1.44], ["P", 3.97, 1.52, 1.43], ["P", -1.45, 1.52, -3.98]]}}}, "notes": {"on all the methods": ["Charges from +4 to −2 were calculated, in a supercell of 54 atoms whose images lie 11.6 Å apart. There, at one mean-value k-point, away from Γ, VASP relaxed 99 defect structures with PBEsol, and then, with r²SCAN, the best at each charge that the defect held. A relaxation stops, often at its first step in the second functional, once it is predicted to gain under 4 meV more in the first or 8 meV in the second (16 after its first step), and that gain is counted. One that runs out of steps may have up to 50 meV left. The size correction (after Kumagai and Oba) uses a static permittivity of 11.4. Of the structures in PBEsol, 60 began from random places, at charges of +2, +1, 0, −1 and −2. Where PBEsol left other forms near the best there, the lowest few were relaxed in r²SCAN too. Last, nine in PBEsol began from the best structure of a nearby charge. That stage found no clearly lower state that is counted. Since the first supercell's size can decide between close structures, three more of them, at charges of −1 and −2, were relaxed in r²SCAN in a larger one too. No clearly lower state came of that.", "Only its likeliest places and some random ones were calculated, so a lower one may have been missed.", "A guest that takes a host atom's site, and leaves that atom between the others, can count as this defect too, but the search often misses such forms. The values aren't compared with those of the two as separate defects, which may cost less.", "Only the nearest neighbours are listed, so longer bonds may be left out.", "Every value leaves out spin–orbit coupling, which in r²SCAN narrows the host's gap by 0.03 eV (1%).", "The host was relaxed with its symmetry kept. On a coarser k-mesh that both codes took, VASP's gap with the supercell's PAW files differs from our DFT code's in HSE06 by +0.000 eV (+0.0%), and in DD-RSH-CAM by +0.011 eV (+0.5%).", "DD-RSH-CAM's share of exact exchange comes from the electronic permittivity in r²SCAN, and wasn't made self-consistent. Fitted to the screening in the random-phase approximation on r²SCAN's bands, its inverse range is 1.25 Å⁻¹.", "The search can still miss a lower structure. In 91 settled defects of a random sample, twelve further random starting structures at each charge that they held lowered the least energy at some Fermi level by over 0.1 eV in 11, in r²SCAN's first supercell. The median of those falls was 0.4 eV (17% of the gap), and the largest 1.9 eV. Counting unstable charges too, 27 of 424 states fell by over 0.1 eV. This record's values include no such further random structures.", "To scale any error here, 0.1 eV is 4.4% of this crystal's gap in HSE06. The tests and other runs of ours that the methods' notes cite mostly used earlier builds of the programs."], "on r²SCAN": ["Aligned by the mean electrostatic potential, HSE06's valence-band top lies 0.25 eV below r²SCAN's, and its conduction-band bottom 0.16 eV above r²SCAN's, whose gap is 1.85 eV with the supercell's settings. Unless it is said below, a deep level stays put while those edges move, so its depth changes by that edge's shift.", "With r²SCAN, VASP also relaxed the states that are stable or nearly so in a larger supercell, of 128 atoms whose images lie 15.4 Å apart, and corrected them likewise. That changed their energies by −0.07 eV at +2, +0.02 eV at +1, −0.01 eV at 0, +0.07 eV at −1 and −0.05 eV at −2. The results include those changes, while the structures and the relaxation that follows a capture are the first cell's. Any other charge takes the change of the nearest one that was repeated. Counting from the valence-band top, the first cell alone gave (+2/+1) at 0.44 eV; (+1/0) at 0.96 eV; (0/−1) at 1.78 eV; (−1/−2) at 1.92 eV.", "The level (0/−2) takes more than one electron at once, but there the charge −1 lies 0.03 eV higher, so near that a negative U isn't shown.", "At a charge of +2, it has 4 Ga at 2.52 to 2.56 Å and 6 P at 2.67 to 2.71 Å. At a charge of +1, with one unpaired electron and 80% of the atoms' spin on one Ru, it has 4 Ga at 2.49 to 2.54 Å and 6 P at 2.64 to 2.85 Å. At a charge of 0, with two unpaired electrons and 81% of the atoms' spin on one Ru, it has 4 Ga at 2.47 to 2.50 Å and 6 P at 2.72 to 2.76 Å. At a charge of −2, it has 4 P at 2.37 to 2.62 Å and 5 Ga at 2.51 to 2.79 Å.", "From its element at 0 K, whatever else that would form, it costs 0.64 eV less.", "At a charge of +1 the defect can capture an electron from the conduction-band bottom, which frees 1.33 eV. The atoms then move, by 2.6 amu^½ Å in mass-weighted distance, and give 0.20 eV to phonons, so the emission peaks at 1.13 eV. Of that relaxation, 0.04 eV is the correction for the cell's size, mostly for the ions' polarisation beyond it. The motion and its forces are only those within the cell. By the forces that set off that motion, the phonons' mean energy is 28 meV, and so the Huang–Rhys factor is 7.2. That makes the band 0.17 eV wide at half its height in the cold, and 0.25 eV at 300 K. The two states' parabolas cross 1.6 eV up, which is the classical barrier to capture without light. Any error in HSE06's gap passes into these energies. Stiff modes rule the phonons' mean energy, so the Huang–Rhys factor is a lower bound. This isn't the light of a transition within Ru's own d or f shells, which wasn't calculated. In our tests of an earlier version of this method in GaN, emission peaks were 0.15 to 0.9 eV too low, or 4 to 26% of its gap.", "Where Ru has a partly filled d or f shell, its levels are less sure, since r²SCAN misplaces such a shell.", "With the Fermi level at the valence-band top, the formation energy is 4.49 eV at a charge of +4 and 3.38 eV at +3. By these runs those charges are never stable, and in a larger cell the defect may not keep them.", "The chemical potentials rest on energies at 0 K in r²SCAN, by our DFT code, of the elements, the host and any competing phases, each relaxed within its symmetry and searched for lower magnetic states in small cells. Those phases were picked from lists of known and predicted crystals by earlier calculations and learned potentials' estimates, so one may have been missed. Unmeasured cells that seem to be only the host with a little of the guest weren't counted."], "on HSE06": ["Our DFT code then relaxed the perfect cell and eight of the defect's structures in HSE06, on the same lattice. The perfect cell's atoms hardly moved. The valence-band top is the perfect cell's highest level, moved by HSE06's step from its k-point to the true top, and the gap of 2.3 eV is HSE06's by our DFT code.", "At each structure's end our DFT code searched for a lower electronic state, with the net spin free. The atoms were held in that search, so it can miss a state that is lower only once they have moved. For the states that count it found none more than 0.03 eV lower.", "With r²SCAN, VASP also relaxed the states that are stable or nearly so in a larger supercell, of 128 atoms whose images lie 15.4 Å apart, and corrected them likewise. That changed their energies by −0.07 eV at +2, +0.02 eV at +1, −0.01 eV at 0, +0.07 eV at −1 and −0.05 eV at −2. HSE06 wasn't run in that cell, and its energies at those charges are given the same changes. Any other charge takes the change of the nearest one that was repeated.", "As the Fermi level rises through the gap, the defect's charge goes from +2 to +1, then 0, then −2. (+2/+1) lies 0.47 eV above the valence-band top and 1.79 eV below the conduction-band bottom. (+1/0) lies 0.95 eV above the valence-band top and 1.31 eV below the conduction-band bottom. (0/−2) lies 1.95 eV above the valence-band top and 0.31 eV below the conduction-band bottom. It takes more than one electron at once, but there the charge −1 lies 0.04 eV higher, so near that a negative U isn't shown.", "Counting from the valence-band top, the study from r²SCAN's energies, in the same gap, has (+2/+1) at 0.53 eV; (+1/0) at 0.93 eV; (0/−2) at 1.83 eV.", "At a charge of +2, it has 4 Ga at 2.54 to 2.58 Å and 6 P at 2.66 to 2.69 Å. At a charge of +1, with one unpaired electron and 70% of the atoms' spin on one Ru, it has 4 Ga at 2.50 to 2.54 Å and 6 P at 2.63 to 2.84 Å. At a charge of 0, with two unpaired electrons and 70% of the atoms' spin on one Ru, it has 4 Ga at 2.48 to 2.50 Å and 6 P at 2.71 to 2.75 Å. At a charge of −2, it has 4 P at 2.36 to 2.63 Å and 5 Ga at 2.52 to 2.80 Å.", "The defect's own relaxation in HSE06 gained 0.03 eV at +4, 0.02 eV at +3, 0.03 eV at +2, 0.02 eV at +1, 0.01 eV at 0, 0.01 eV at −1 and 0.01 eV at −2.", "At a charge of +1 the defect can capture an electron from the conduction-band bottom, which frees 1.31 eV. The atoms then move, by 2.7 amu^½ Å in mass-weighted distance, and give 0.21 eV to phonons, so the emission peaks at 1.10 eV. Of that relaxation, 0.04 eV is the correction for the cell's size, mostly for the ions' polarisation beyond it. The motion and its forces are only those within the cell. By the forces that set off that motion, the phonons' mean energy is 28 meV, and so the Huang–Rhys factor is 7.4. That makes the band 0.18 eV wide at half its height in the cold, and 0.25 eV at 300 K. The two states' parabolas cross 1.5 eV up, which is the classical barrier to capture without light. Any error in HSE06's gap passes into these energies. Stiff modes rule the phonons' mean energy, so the Huang–Rhys factor is a lower bound. This isn't the light of a transition within Ru's own d or f shells, which wasn't calculated. This hybrid's light, as it's calculated here, wasn't checked against measurement.", "Where Ru has a partly filled d or f shell, its levels are less sure, since its starting structures and spins come from semilocal functionals, and a hybrid too can misplace such a shell."], "on DD-RSH-CAM": ["Our DFT code then relaxed the perfect cell and eight of the defect's structures in DD-RSH-CAM, on the same lattice. The perfect cell's atoms hardly moved. The valence-band top is the perfect cell's highest level, moved by DD-RSH-CAM's step from its k-point to the true top, and the gap of 2.3 eV is DD-RSH-CAM's by our DFT code. DD-RSH-CAM's share of exact exchange falls from 100% at short range to 11% at long range, which is the inverse of the crystal's electronic permittivity, and is half way between at 0.4 Å.", "At each structure's end our DFT code searched for a lower electronic state, with the net spin free. The atoms were held in that search, so it can miss a state that is lower only once they have moved. At a charge of +4 the state that counts is that search's, with four unpaired electrons, and lies 0.18 eV below the state with two unpaired electrons from which the search began, which is part of its gain on relaxing. At a charge of +3 the state that counts is that search's, with three unpaired electrons, and lies 0.33 eV below the state with one unpaired electron from which the search began, which is part of its gain on relaxing.", "With r²SCAN, VASP also relaxed the states that are stable or nearly so in a larger supercell, of 128 atoms whose images lie 15.4 Å apart, and corrected them likewise. That changed their energies by −0.07 eV at +2, +0.02 eV at +1, −0.01 eV at 0, +0.07 eV at −1 and −0.05 eV at −2. DD-RSH-CAM wasn't run in that cell, and its energies at those charges are given the same changes. Any other charge takes the change of the nearest one that was repeated.", "As the Fermi level rises through the gap, the defect's charge goes from +2 to +1, then 0, then −2. (+2/+1) lies 0.48 eV above the valence-band top and 1.83 eV below the conduction-band bottom. (+1/0) lies 0.93 eV above the valence-band top and 1.38 eV below the conduction-band bottom. (0/−2) lies 2.14 eV above the valence-band top and 0.17 eV below the conduction-band bottom. It takes more than one electron at once (negative U), and there the charge −1 lies 0.11 eV higher.", "Counting from the valence-band top, the study from r²SCAN's energies, in HSE06's gap of 2.3 eV, has (+2/+1) at 0.53 eV; (+1/0) at 0.93 eV; (0/−2) at 1.83 eV. That puts (+2/+1) 1.73 eV, (+1/0) 1.33 eV and (0/−2) 0.43 eV below HSE06's conduction-band bottom.", "At a charge of +2, it has 4 Ga at 2.55 to 2.58 Å and 6 P at 2.65 to 2.68 Å. At a charge of +1, with one unpaired electron and 73% of the atoms' spin on one Ru, it has 4 Ga at 2.51 to 2.55 Å and 6 P at 2.62 to 2.84 Å. At a charge of 0, with two unpaired electrons and 74% of the atoms' spin on one Ru, it has 4 Ga at 2.48 to 2.50 Å and 6 P at 2.71 to 2.75 Å. At a charge of −2, it has 4 P at 2.36 to 2.62 Å and 5 Ga at 2.51 to 2.79 Å.", "The defect's own relaxation in DD-RSH-CAM gained 0.20 eV at +4, 0.35 eV at +3, 0.04 eV at +2, 0.02 eV at +1, 0.02 eV at 0, 0.01 eV at −1 and 0.01 eV at −2.", "At a charge of +1 the defect can capture an electron from the conduction-band bottom, which frees 1.38 eV. The atoms then move, by 2.8 amu^½ Å in mass-weighted distance, and give 0.22 eV to phonons, so the emission peaks at 1.16 eV. Of that relaxation, 0.04 eV is the correction for the cell's size, mostly for the ions' polarisation beyond it. The motion and its forces are only those within the cell. By the forces that set off that motion, the phonons' mean energy is 28 meV, and so the Huang–Rhys factor is 7.8. That makes the band 0.19 eV wide at half its height in the cold, and 0.26 eV at 300 K. The two states' parabolas cross 1.5 eV up, which is the classical barrier to capture without light. Any error in DD-RSH-CAM's gap passes into these energies. Stiff modes rule the phonons' mean energy, so the Huang–Rhys factor is a lower bound. This isn't the light of a transition within Ru's own d or f shells, which wasn't calculated. This hybrid's light, as it's calculated here, wasn't checked against measurement.", "Where Ru has a partly filled d or f shell, its levels are less sure, since its starting structures and spins come from semilocal functionals, and a hybrid too can misplace such a shell. That near the conduction-band bottom, and at so high a charge, (0/−2) may not lie in the gap at all, given the error of the correction for the cell's size."]}, "run_times": ["HSE06 single point, with a search for lower states, in our DFT code (54 atoms): 12 s on one H200.", "HSE06 relaxation, with a search for lower states, in our DFT code (54 atoms): 13 s on one H200.", "HSE06 band edges of the host in our DFT code (2 atoms): 6 s on 16 vCPUs (AMD EPYC).", "HSE06 relaxation, with a search for lower states, in our DFT code, 8 runs (55 atoms): 420 to 1,688 s each on 8 vCPUs (Intel Xeon).", "DD-RSH-CAM single point, with a search for lower states, in our DFT code (54 atoms): 22 s on one H200.", "DD-RSH-CAM relaxation, with a search for lower states, in our DFT code (54 atoms): 11 s on one H200.", "DD-RSH-CAM band edges of the host in our DFT code (2 atoms): 7 s on 16 vCPUs (AMD EPYC).", "DD-RSH-CAM relaxation, with a search for lower states, in our DFT code, 8 runs (55 atoms): 582 to 3,989 s each on 8 vCPUs (Intel Xeon).", "HSE06 single point, with a search for lower states, in our DFT code (55 atoms): 621 s on 8 vCPUs (Intel Xeon).", "DD-RSH-CAM single point, with a search for lower states, in our DFT code (55 atoms): 401 s on 8 vCPUs (Intel Xeon).", "HSE06 single point of a reference in our DFT code (2 atoms): 35 s on 8 vCPUs (AMD EPYC).", "r²SCAN single point, with a search for lower states, in our DFT code, 5 runs (54 to 55 atoms): 72 to 114 s each on 8 vCPUs (AMD EPYC, Intel Xeon).", "r²SCAN single point of a reference in our DFT code (2 atoms): 6 s on 8 vCPUs (AMD EPYC).", "G₀W₀ of the host in our DFT code (2 atoms): 72 s on 16 vCPUs (Intel Xeon).", "G₀W₀ of a doped supercell in our DFT code (55 atoms): 151 s on 16 vCPUs (Intel Xeon)."]}